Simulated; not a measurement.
{"formula": "BaSrGa2", "space_group": "P4/mmm", "property": "relaxed structure and formation energy", "method": {"name": "r²SCAN", "program": "dft", "known_error": "On alloys and other crystals with few anions or none in our tests, it missed measured formation enthalpies by 0.05 eV per atom and volumes by 1.5% on average. Its competing phases and elements may have used any of our builds. Put on one zero, their energies agreed within 0.13 meV per atom in nine of ten, but about one magnetic run in fifty ended in another state."}, "notes": ["A learned potential took the relaxation's first steps, and DFT finished it. No distortion of lower symmetry was looked for, except any that an order of spins or orbitals brings, so the crystal may be unstable against one.", "The hull is built from a list of measured and predicted phases of these elements, in the same method. Most of those were relaxed by a learned potential and then loosely by DFT, which in a few left the potential's cell as it was.", "The states at the Fermi level are averaged over about 0.1 eV.", "The formation energy is relative to bcc Ba, fcc Sr (ferromagnetic in r²SCAN, unlike the real metal; the moments lower that metal by about 8 meV per Sr atom) and α-Ga."], "structure": {"cell": {"a": 4.018, "c": 7.817}, "sites": [["Ba", "1a", 0, 0, 0], ["Sr", "1b", 0, 0, 0.5], ["Ga", "2h", 0.5, 0.5, 0.2884]], "relaxed_in": "r²SCAN", "before_relaxation": {"source": "a calculated one from the Alexandria database", "space_group": "P4/mmm", "cell": {"a": 4.007, "c": 8.005}, "sites": [["Ba", "1a", 0, 0, 0], ["Sr", "1b", 0, 0, 0.5], ["Ga", "2h", 0.5, 0.5, 0.2826]]}}, "values": {"formation_energy_eV_per_atom": -0.383, "energy_above_hull_meV_per_atom": 113, "cohesive_energy_eV_per_atom": 2.76, "band_gap_eV": 0.0, "states_at_fermi_level_per_eV_per_atom": 0.54, "unenhanced_sommerfeld_coefficient_mJ_per_K2_per_mol_of_atoms": 1.27, "density_g_per_cm3": 4.79, "volume_Å3_per_atom": 31.55, "magnetic_order": "none", "dimensions_of_bonding": 3, "is_polar": false, "nearest_neighbours_Å": {"Sr–Ga": 3.29, "Ba–Ga": 3.63}, "neighbours": {"Ba": "8 Ga at 3.63 Å, 2 Sr at 3.91 Å and 4 Ba at 4.02 Å", "Sr": "8 Ga at 3.29 Å and 2 Ba at 3.91 Å", "Ga": "4 Sr at 3.29 Å, 1 Ga at 3.31 Å and 4 Ba at 3.63 Å"}, "lowest_mixture_of_other_formulas": [{"formula": "Ba8Ga7", "space_group": "P2_13", "share_of_atoms": 0.469, "formation_energy_eV_per_atom": -0.468, "structure_is_from": "the Materials Project"}, {"formula": "Sr8Ga7", "space_group": "P2_13", "share_of_atoms": 0.365, "formation_energy_eV_per_atom": -0.481, "structure_is_from": "the Materials Project"}, {"formula": "SrGa2", "space_group": "P6/mmm", "share_of_atoms": 0.167, "formation_energy_eV_per_atom": -0.602, "structure_is_from": "the Materials Project"}], "energy_above_that_mixture_meV_per_atom": 113}, "notes_on_the_results": {"notes": ["Another structure of this formula, one from Alexandria in space group Amm2, lies 67 meV per atom below the crystal. That structure has a formation energy of −0.450 eV per atom and 33.6 Å³ per atom, and is listed with 4 atoms in its primitive cell. On its own mesh of k-points, that structure's gap is zero in r²SCAN.", "No moments survive from a start with parallel spins."]}, "run_times": {"relaxation_and_ground_state": ["The learned potential PET-MAD, first guess at the structure, which DFT may not use (4 atoms): 11 s on 4 vCPUs (Intel Xeon).", "r²SCAN single point, 3 runs (4 atoms): from 7 s (294 k-points, light settings) to 12 s (64 k-points, spin-polarised) on 4 vCPUs (Intel Xeon), summing to 28 s.", "r²SCAN relaxation (4 atoms, 294 k-points, 6 steps): 17 s on 4 vCPUs (Intel Xeon).", "r²SCAN relaxation (4 atoms, 1,690 k-points, 5 steps): 13 s on 16 vCPUs (Intel Xeon).", "r²SCAN single point with band energies (4 atoms, 384 k-points, bands at 160 k-points): 13 s on 4 vCPUs (Intel Xeon).", "Together these used 8.1 vCPU-minutes."]}}